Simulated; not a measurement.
{"formula": "MgPtTe", "space_group": "F-43m", "property": "optical response and colour of a metal", "method": {"name": "r²SCAN", "program": "dft", "known_error": "In our tests on 21 metals, its reflectance near 633 nm missed the measured one by 4 percentage points in the median, but by 19 to 28 in copper, TiN and AuAl₂, and in an earlier test by 38 in VN."}, "notes": ["The spectrum is that of independent particles, without local fields or spin–orbit coupling. The free electrons' damping isn't calculated, but taken as 0.1 eV. The transitions between bands are smeared by 0.1 eV, and their lifetimes, which would smooth peaks and dips, are left out.", "A reflectance is a flat surface's at normal incidence, and the colour is that of its mirror reflection in daylight. They and ε are means over polarisations. The film is free-standing and has that mean ε, and the sunlight is AM1.5G. The sphere is far smaller than the wavelength, and a value for a range is a mean over photon energy.", "The lowest plasmon is taken as the first energy at which ε₁ rises through zero with an ε₂ under 2, or under 5 if that zero is sharp. The strongest peak of energy loss can lie far higher. Over 8 eV ε₁ often grazes zero, so the plasmon can be many eV wide, and another zero could have counted. Its energy hasn't been tested against measurement."], "values": {"unscreened_plasma_energy_of_free_electrons_eV": 2.49, "lowest_plasmon_eV": 15.9, "interband_onset_eV": null, "reflectance_percent": {"450 nm": 37, "550 nm": 35, "633 nm": 35, "650 nm": 35}, "permittivity_at_633_nm": {"ε1": 9.7, "ε2": 8.8}, "interband_ε2": {"0.5 eV": 13, "0.75 eV": 9.3, "1 eV": 8.0, "1.25 eV": 7.6, "1.5 eV": 7.8, "2 eV": 8.7, "3 eV": 10, "5 eV": 12}, "colour_CIELAB": {"L*": 66, "a*": 1, "b*": -2, "C*": 2}, "sunlight_absorbed_by_an_opaque_piece_percent": 64, "daylight_through_a_10_nm_film_percent": 41, "absorption_of_a_small_sphere_in_water_um2_per_um3": {"400 to 700 nm": 9.7, "700 to 1350 nm": 5.6}, "mean_interband_ε2_from_800_to_2500_nm": 8.7}, "structure": {"cell": {"a": 6.354}, "sites": [["Mg", "4a", 0, 0, 0], ["Pt", "4c", 0.25, 0.25, 0.25], ["Te", "4b", 0.5, 0.5, 0.5]], "relaxed_in": "r²SCAN", "starting_structure": "a calculated one from the Open Quantum Materials Database"}, "ground_state": {"method": "r²SCAN", "program": "dft", "energy_above_hull_meV_per_atom": 78, "magnetic_order": "none"}, "notes_on_the_results": {"notes": ["The mean ε₁ first rises through zero at 0.72 eV, but with an ε₂ of 11 that is too damped to count as a plasmon. The lowest zero that is sharp, or has little loss, is the plasmon at 15.90 eV.", "Up to 8 eV, the mean ε₂ of the transitions between bands has local peaks of 14 at 4.1 eV and 11 at 6.8 eV. It is already over 1 at 0.3 eV, the lowest energy that is looked at, so no onset is given. A clear window, in which it stays under 1 just above the plasmon, is looked for only where the plasmon lies under 5 eV.", "Between 0.5 and 5 eV, a small sphere of it in water absorbs with its most prominent peak at 0.77 eV, where its cross-section for each volume is 6.4 μm² per μm³ and ε is 1.5 + 11i. By 5 eV that cross-section has risen further, to 42. The sphere's plasmon needs ε₁ near −3.5 and a small ε₂."]}, "run_times": {"this_property": ["r²SCAN single point with independent-particle optics (3 atoms, 1,024 k-points, 47 bands, k·p interpolation between the k-points): 16 s on 4 vCPUs (AMD EPYC)."]}}